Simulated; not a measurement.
{"material": "amorphous As₃₂S₆₃Se₅", "family": "infrared chalcogenide glasses", "design": {"base": "S", "second": "As", "second_percent": 32, "third": "Se", "third_percent": 5, "fourth": null, "fourth_percent": 0}, "nominal_atomic_percent": {"As": 32.0, "S": 63.0, "Se": 5.0}, "method": "A learned potential (a NEP) cooled 6 melts of about 100 atoms (starting temperature 1200 K) at 0.7 K/ps, under 0.3 GPa, and another, PET-MAD, annealed them. r²SCAN+rVV10 then relaxed each glass's atoms and volume at 0 K. The melts were cooled under a load, which was chosen to bring six trial glasses near their measured densities. So fast a quench leaves more disorder than a real glass has, and the composition may really crystallise or unmix. VASP then calculated the cells in r²SCAN+rVV10 at one k-point, without spin. A cell counts as relaxed if no force is over 0.15 eV/Å. A learned potential proposes how the ions follow a strain or a field, and directions in which it slides are pinned. That can leave one cell's modulus a fifth too high. The moduli are Voigt's averages, an upper bound. Neighbours are counted within 0.4 Å of the sum of their covalent radii but not across four-membered rings, and their means are over the atoms. The mean bond length averages each kind of bond's median. The formation energy is from the elements' crystals and molecules, whose runs had their own cutoff and k-meshes, with no correction. The electrons' responses are plain r²SCAN's. The spectrum is of independent electrons on a finer mesh, with the empty bands raised by HSE06's shift. Tauc's line is fitted where α is 100,000 to 400,000 per cm. The index is at 1550 nm, from that spectrum alone. The index leaves out the defects' absorption, below the Tauc gap or under 0.25 eV in r²SCAN. A nearly gapless cell's index can be a fifth from the others'.", "check_against_measurements": {"summary": "Against measurements on chalcogenide films and glasses, this method's mean error, and its root-mean-square error in a change, were: density 3% low and 4% (32 cases, and 1 with no value); Young's modulus 14% low and 20% (32 cases); index 7% high and 11% (18 cases); dielectric constant κ 4% high and 24% (8 cases, and 2 with no value); Tauc gap 22% low and 29% (27 cases). Over amorphous materials of all sorts, they were 1% high and 2% for 50 bond lengths, and 1% high and 13% for 53 coordination numbers. Between like materials the Tauc gap did no better than predicting no change. There were too few cases to judge dielectric constant κ. No formation energy or thermal conductivity was compared.", "properties": {"density": {"bar": "met", "least_change_taken_as_resolved": "10%"}, "Young's modulus": {"bar": "missed, with an error in a change of 20%, against a bar of 13% and 44% for predicting no change", "least_change_taken_as_resolved": "22%"}, "refractive index": {"bar": "missed, with an error in a change of 11%, against a bar of 3.5% and 22% for predicting no change", "least_change_taken_as_resolved": "13%"}, "mean bond length": {"bar": "missed, with an error in a change of 2.7% among films, against a bar of 2% and 22% for predicting no change", "least_change_taken_as_resolved": "4%"}, "mean coordination number": {"bar": "missed, with an error in a change of 13% (15% among films), against a bar of 10% and 69% for predicting no change", "least_change_taken_as_resolved": "17%"}}, "failed": {"Tauc gap, between like materials": "an error in a change of 29%, against a bar of 9% and 24% for predicting no change"}}, "remarks": ["Tauc's line is fitted to the cells' mean r²SCAN spectrum of independent electrons, raised by that much, where α is 100,000 to 400,000 cm⁻¹."], "density_g_per_cm3": {"mean": 2.963, "standard_error": 0.016, "cells": 6}, "youngs_modulus_gpa": {"mean": 12.679, "standard_error": 1.168, "cells": 4}, "refractive_index": {"mean": 2.418, "standard_error": 0.015, "cells": 4}, "static_dielectric_constant": {"mean": 9.122, "standard_error": 0.745, "cells": 2}, "tauc_gap_ev": {"mean": 1.998, "standard_error": 0.104, "cells": 4}, "mean_coordination": {"mean": 2.32, "standard_error": 0.005, "cells": 6}, "mean_bond_length_angstrom": {"mean": 2.256, "standard_error": 0.001, "cells": 6}, "formation_energy_ev_per_atom": {"mean": -0.028, "standard_error": 0.005, "cells": 6}, "reuss_lower_bound_on_youngs_modulus_gpa": 10.08, "neighbours": {"As": {"As": {"number": 0.021, "median_distance_angstrom": 2.546}, "S": {"number": 2.776, "median_distance_angstrom": 2.283}, "Se": {"number": 0.224, "median_distance_angstrom": 2.431}}, "S": {"As": {"number": 1.41, "median_distance_angstrom": 2.283}, "S": {"number": 0.534, "median_distance_angstrom": 2.043}, "Se": {"number": 0.045, "median_distance_angstrom": 2.201}}, "Se": {"As": {"number": 1.433, "median_distance_angstrom": 2.431}, "S": {"number": 0.567, "median_distance_angstrom": 2.201}}}, "spectrum": {"note": "Near and below the gap it includes the defect states that so fast a quench leaves.", "photon_energy_ev": [1.0, 1.5, 2.0, 2.5, 3.0, 3.5, 4.0, 4.5, 5.0], "epsilon_2": [0.743, 0.495, 0.542, 1.096, 2.818, 4.702, 6.171, 6.97, 7.405]}, "notes_on_the_results": {"remarks": ["Cell 2 gave no ions' response. The learned potential, which proposes the ions' moves, kept sliding into other minima.", "Cell 2 gave no elastic constants. They came out unstable, which this method's noise can cause.", "Cell 4 gave no response to a field. Its gap in r²SCAN is under 0.25 eV, which is too narrow for a finite field.", "Cell 6 gave no elastic constants. They came out unstable, which this method's noise can cause.", "HSE06's highest filled and lowest empty levels at Γ, which may be a defect's, lie 1.57, 1.05, 0.78, 0.12 eV apart in the cells. It puts the six levels on each side of the gap 0.56 eV further apart, on average, than r²SCAN does.", "The cells' own indices are 2.429, 2.392, 2.394, 2.456, and those cells' mean density is 2.977 g/cm³."]}, "run_times": ["melt and quench on a learned NEP in LAMMPS, and an anneal on PET-MAD-S 1.6, 6 runs (100 atoms): 722 to 1,565 s each on 4 vCPUs (AMD EPYC, Intel Xeon).", "r²SCAN+rVV10 relaxation in VASP, 6 runs (100 atoms): 916 to 4,381 s each on 16 vCPUs (AMD EPYC, Intel Xeon).", "r²SCAN response to a field in VASP, 3 runs (100 atoms): 852 to 4,951 s each on 16 vCPUs (AMD EPYC, Intel Xeon).", "r²SCAN+rVV10 force constants in VASP, 2 runs (100 atoms): 557 to 943 s each on 16 vCPUs (AMD EPYC).", "r²SCAN+rVV10 elastic constants in VASP, 4 runs (100 atoms): 800 to 2,419 s each on 16 vCPUs (AMD EPYC, Intel Xeon).", "HSE06 levels in VASP, 4 runs (100 atoms): 175 to 1,424 s each on 16 vCPUs (AMD EPYC, Intel Xeon).", "r²SCAN optical spectrum in VASP, 4 runs (100 atoms): 330 to 988 s each on 16 vCPUs (AMD EPYC, Intel Xeon).", "r²SCAN+rVV10 force constants in VASP, with no result: 273 s on 16 vCPUs (AMD EPYC).", "r²SCAN+rVV10 elastic constants in VASP, with no result, 2 runs: 800 to 1,642 s each on 16 vCPUs (AMD EPYC, Intel Xeon).", "r²SCAN response to a field in VASP, with no result: 125 s on 16 vCPUs (AMD EPYC)."]}